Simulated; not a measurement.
{"formula": "ZrCoBN", "space_group": "P4/nmm", "property": "magnetic ground state among collinear orders", "method": {"name": "r²SCAN", "program": "dft", "known_error": "On metals of V to Ni other than oxides and halides in our tests, it told rightly whether a magnet has a net moment or is an antiferromagnet in 82 of 96, made strong magnets' net moments 14% too large on average, and gave moments to 13 of 22 that have no magnetic order. Its competing phases and elements may have used any of our builds. Put on one zero, their energies agreed within 0.13 meV per atom in nine of ten, but about one magnetic run in fifty ended in another state."}, "notes": ["r²SCAN puts the magnetic metals Cr, Fe and Co too low in energy beside many of their compounds, so this crystal's energy above the hull may be too high."], "structure": {"origin_choice": 2, "cell": {"a": 3.355, "c": 7.178}, "sites": [["Zr", "2c", 0.25, 0.25, 0.32], ["Co", "2a", 0.75, 0.25, 0], ["B", "2c", 0.25, 0.25, 0.843], ["N", "2c", 0.25, 0.25, 0.6319]], "relaxed_in": "r²SCAN", "starting_structure": "a calculated one from the Alexandria database"}, "values": {"magnetic_order": "none", "kind_of_order_is_decided_in_this_method": true, "net_moment_μB_per_formula_unit": 0.0}, "ground_state": {"method": "r²SCAN", "program": "dft", "energy_above_hull_meV_per_atom": 78}, "notes_on_the_results": {"notes": ["Weak moments appear on a coarse mesh of k-points, but not on the finest."]}}